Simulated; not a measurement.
{"material": "amorphous SiO₂/largely crystalline HfO₂ with an oxide layer of 50% Ag and 50% Y, at 10.9×10¹⁴ cations/cm²", "family": "thinner and thicker dipole layers between amorphous silica and largely crystalline hafnia", "design": {"dopant": "Ag", "codopant": "Y", "share": 50, "cations": 12}, "added_cations_1e14_per_cm2": {"Ag": 5.44, "Y": 5.44}, "method": "Learned potentials made this structure. NEP89 quenched the two films, and PET-MAD relaxed them, and then, with every mass set to 25 u, melted the middle of the stack at 5000 K, held it at 3200 K for 4.5 ps, cooled it to 1400 K in 9 ps and then to 100 K, and relaxed it. r²SCAN at 500 eV (PAW, Γ point, dipole correction) then relaxed it for up to 12 steps, towards 0.12 eV/Å. Atoms tagged 0 stayed where the potentials put them, and those tagged 2 moved as one body. The undoped stacks' and crystalline oxides' values were calculated beforehand in the DFT code, with the same PAW files. A threshold shift is the vacuum step of a blank, which is the same stack with a layer of HfO₂, less this stack's. The blank's layer has as many cations as this one. What HSE06 adds to the blank is taken from a blank with eight. No cell was tested for whether bonds still join the silica to the hafnia.", "check_against_measurements": "At this dose the method failed its check. With La, Al and Y, mean shifts from the blank were 0.37 V off, where predicting no shift gives 0.29, though the three came out in the measured order. From the stack with no layer, which wasn't the check's zero, they were 0.20 V off. The measured values were interpolated or scaled from other doses, and the other elements and quantities are unchecked at this one. No measured shift was compared for Ag. Measured with Y alone, in other stacks: −0.14 V for 0.1 nm of its oxide, and −0.22 V for 0.7 nm (Zheng et al., IEEE Transactions on Electron Devices, 2022).", "limits": "There is no silicon channel, gate metal or fixed charge, and the layer was put at the interface by hand. The potentials have no explicit long-range electrostatics. PET-MAD's energies favour large dipoles more than r²SCAN's do, so it probably exaggerates differences between layers. The slab's free faces can set its gap. The melt's height is fixed by an assumed volume for each oxide, which the added thickness mostly repeats.", "note": "This is one small glass. Its step scatters from glass to glass by 0.6 to 1.2 V, depending on the layer, so only the mean of many is a prediction. A state's shares are as the DFT code divides it among the atoms, and another division would give other shares.", "zero_of_the_shifts": "The blank only adds HfO₂ to HfO₂, which should shift nothing, yet its vacuum step lies 0.41 ± 0.05 V from that of the stack with no layer, for an unknown cause. So the zero of these shifts is unsure by about that much, and those from the blank were mostly more negative than the measured ones.", "threshold_shift_of_all_cells_V": {"mean": -1.019, "standard_error": 0.088, "cells": 117, "mean_from_the_stack_with_no_layer": -0.579}, "r2SCAN": {"vacuum_step_hafnia_less_silica_eV": -1.534, "slab_gap_eV": 2.432, "highest_filled_state_shares": {"O": 0.52, "Si": 0.01, "Hf": 0.02, "Ag": 0.44, "Y": 0.01}, "lowest_empty_state_shares": {"O": 0.44, "Si": 0.04, "Hf": 0.02, "Ag": 0.43, "Y": 0.07}, "threshold_shift_V": -0.297, "largest_force_left_eV_per_angstrom": 0.64, "dopants": {"Ag": {"effective_coordination_number": 2.94, "oxygen_bond_angstrom": 2.268, "share_of_its_oxygens_on_Si": 0.64, "share_of_its_oxygens_on_Hf": 0.36}, "Y": {"effective_coordination_number": 4.93, "oxygen_bond_angstrom": 2.235, "share_of_its_oxygens_on_Si": 0.38, "share_of_its_oxygens_on_Hf": 0.54}}, "Si_O_Si_bridges": 42, "oxygens_on_one_Si": 12, "O_O_bonds": 0}, "structure_from_the_learned_potentials": {"cell_angstrom": [10.5, 10.5, 30.0], "elements": "O Si O Si O O O Si Si Si Si O O O O O O O Si O O O O O O O O Si Si O O O Si Si Si Si O O O O O Si O Si Si O O Si O O O Si Si Si O O Si O O O O O O O O O O Si Si O O Si O O O Hf Hf O O O O Hf Hf O O Hf O O O Hf Hf O Hf O O O O O O Hf Hf Hf O Hf Hf O O O O O O O O O Hf Hf Hf O O O O Hf Hf O O O Hf O O Hf O Hf Hf O Hf O O O O Hf O O O O O O Ag O Y Y Ag O O Y O Ag Ag Y Ag O O O Ag O O O Y Y", "tags": "000111001000100001110011001000101100001100001110000111111100111110111110122111221122221221111121112222111211111111122221222222111121212122122222111111111111111111111111", "positions_angstrom": [[5.39, 8.342, 5.843], [2.246, 3.444, 5.927], [2.34, 6.485, 7.911], [1.874, 7.747, 11.962], [9.136, 5.232, 10.74], [5.427, 9.58, 12.793], [1.194, 2.421, 5.209], [0.856, 8.887, 6.426], [7.817, 4.484, 10.094], [4.861, 2.137, 6.542], [2.404, 6.354, 6.282], [0.125, 1.775, 7.534], [9.492, 9.965, 10.455], [1.341, 10.381, 5.988], [5.27, 7.155, 8.159], [6.27, 3.005, 6.554], [5.158, 4.375, 8.402], [3.299, 3.802, 9.979], [2.163, 1.234, 11.109], [3.279, 3.343, 17.641], [3.773, 2.955, 5.634], [7.704, 4.504, 8.437], [6.901, 1.796, 12.579], [1.508, 6.779, 13.201], [3.962, 6.274, 5.913], [1.108, 8.76, 8.023], [2.282, 7.684, 10.353], [6.443, 4.4, 7.406], [5.823, 9.786, 6.457], [7.312, 9.922, 5.868], [7.147, 0.422, 10.229], [1.628, 7.661, 5.687], [5.701, 8.91, 14.302], [6.903, 1.857, 10.948], [0.986, 2.712, 8.515], [5.941, 8.342, 9.014], [6.418, 5.698, 6.414], [5.719, 9.681, 8.086], [0.954, 0.491, 11.887], [0.388, 8.472, 11.939], [4.353, 1.982, 8.093], [0.433, 1.247, 6.031], [5.031, 0.62, 5.983], [8.786, 10.09, 6.421], [10.231, 9.965, 11.872], [3.498, 0.262, 11.086], [3.183, 8.577, 12.435], [1.553, 7.498, 8.925], [9.752, 8.802, 6.158], [9.444, 0.815, 5.569], [1.853, 4.984, 5.592], [2.7, 4.07, 11.472], [0.128, 5.186, 10.127], [4.319, 9.423, 11.603], [9.332, 10.013, 13.208], [2.413, 2.551, 12.017], [4.851, 3.028, 17.315], [5.47, 2.428, 10.395], [0.121, 3.906, 9.162], [8.699, 10.322, 8.036], [7.51, 8.416, 9.438], [8.038, 2.895, 10.453], [4.392, 9.03, 15.272], [0.254, 6.606, 9.363], [1.631, 1.696, 9.641], [2.088, 3.343, 7.526], [1.316, 4.928, 11.212], [8.199, 9.921, 9.51], [4.561, 3.135, 9.238], [6.537, 5.135, 10.776], [5.329, 4.252, 16.317], [5.295, 6.881, 6.557], [6.409, 9.3, 18.973], [7.814, 0.597, 24.786], [7.486, 9.347, 22.973], [4.878, 5.998, 20.7], [2.08, 0.788, 19.346], [0.923, 7.518, 21.121], [10.255, 0.602, 24.736], [4.957, 9.353, 22.777], [1.304, 9.328, 19.368], [9.343, 2.938, 16.952], [1.124, 4.097, 23.262], [2.563, 4.096, 24.788], [5.004, 7.602, 24.735], [8.96, 5.847, 24.362], [8.738, 4.146, 20.784], [7.814, 4.097, 24.791], [2.237, 2.347, 22.974], [9.895, 2.353, 20.642], [7.606, 7.647, 19.531], [0.646, 2.255, 19.011], [7.401, 4.32, 19.242], [6.036, 0.63, 21.132], [2.564, 0.596, 24.788], [8.463, 3.043, 15.104], [5.28, 1.548, 16.828], [0.922, 0.65, 21.141], [7.486, 2.348, 22.975], [3.708, 5.846, 24.363], [3.709, 9.345, 24.362], [6.374, 4.098, 23.263], [3.695, 7.666, 20.999], [10.043, 5.843, 20.706], [10.189, 9.3, 20.637], [2.236, 9.347, 22.974], [3.309, 5.453, 19.64], [6.228, 7.671, 21.109], [3.718, 4.767, 12.475], [0.797, 4.07, 21.02], [2.988, 2.65, 20.19], [5.919, 4.113, 21.081], [7.927, 4.356, 17.275], [3.949, 8.565, 18.751], [4.89, 2.26, 20.62], [1.123, 0.597, 23.262], [8.96, 2.348, 24.364], [10.255, 4.102, 24.732], [10.209, 2.354, 22.778], [9.074, 8.93, 18.823], [7.815, 7.597, 24.787], [1.124, 7.597, 23.26], [8.959, 9.347, 24.362], [2.564, 7.596, 24.786], [10.208, 9.356, 22.776], [10.208, 5.856, 22.777], [4.944, 9.288, 20.486], [8.782, 6.049, 18.978], [8.988, 0.504, 20.498], [2.336, 7.474, 19.396], [2.236, 5.846, 22.973], [1.886, 4.022, 18.976], [6.374, 7.597, 23.262], [4.065, 0.481, 19.672], [6.373, 0.596, 23.261], [5.675, 3.078, 18.815], [7.487, 5.846, 22.976], [10.255, 7.602, 24.733], [2.117, 6.961, 17.382], [3.709, 2.346, 24.364], [4.959, 2.353, 22.779], [5.004, 4.101, 24.735], [5.005, 0.599, 24.734], [4.958, 5.856, 22.778], [0.428, 4.148, 17.223], [0.836, 5.882, 19.17], [5.465, 3.515, 12.808], [0.192, 8.166, 15.755], [7.966, 0.327, 18.552], [10.411, 6.345, 17.111], [2.372, 8.277, 15.43], [8.516, 2.501, 18.873], [5.034, 8.621, 10.372], [9.94, 7.569, 13.951], [6.844, 9.8, 15.016], [0.469, 10.198, 16.659], [6.384, 6.29, 12.421], [4.361, 10.093, 17.194], [3.816, 6.327, 14.043], [6.128, 7.306, 14.21], [9.06, 6.083, 15.235], [8.893, 7.633, 21.042], [3.765, 5.767, 16.755], [2.404, 0.414, 17.431], [6.23, 6.034, 19.166], [9.017, 0.923, 16.644], [8.034, 0.936, 14.38], [7.263, 4.896, 15.278]]}, "structure_after_r2SCAN": {"cell_angstrom": [10.5, 10.5, 30.0], "elements": "O Si O Si O O O Si Si Si Si O O O O O O O Si O O O O O O O O Si Si O O O Si Si Si Si O O O O O Si O Si Si O O Si O O O Si Si Si O O Si O O O O O O O O O O Si Si O O Si O O O Hf Hf O O O O Hf Hf O O Hf O O O Hf Hf O Hf O O O O O O Hf Hf Hf O Hf Hf O O O O O O O O O Hf Hf Hf O O O O Hf Hf O O O Hf O O Hf O Hf Hf O Hf O O O O Hf O O O O O O Ag O Y Y Ag O O Y O Ag Ag Y Ag O O O Ag O O O Y Y", "tags": "000111001000100001110011001000101100001100001110000111111100111110111110122111221122221221111121112222111211111111122221222222111121212122122222111111111111111111111111", "positions_angstrom": [[5.39, 8.342, 5.843], [2.246, 3.444, 5.927], [2.34, 6.485, 7.911], [1.832, 7.897, 11.901], [9.113, 5.205, 10.74], [5.546, 9.605, 12.627], [1.194, 2.421, 5.209], [0.856, 8.887, 6.426], [7.813, 4.444, 10.075], [4.861, 2.137, 6.542], [2.404, 6.354, 6.282], [0.125, 1.775, 7.534], [9.482, 10.183, 10.397], [1.341, 10.381, 5.988], [5.27, 7.155, 8.159], [6.27, 3.005, 6.554], [5.158, 4.375, 8.402], [3.275, 3.883, 9.932], [2.227, 1.329, 11.109], [3.802, 3.428, 17.024], [3.773, 2.955, 5.634], [7.704, 4.504, 8.437], [6.805, 1.868, 12.546], [1.385, 6.894, 13.039], [3.962, 6.274, 5.913], [1.108, 8.76, 8.023], [2.294, 7.764, 10.323], [6.443, 4.4, 7.406], [5.823, 9.786, 6.457], [7.312, 9.922, 5.868], [7.056, 0.44, 10.21], [1.628, 7.661, 5.687], [6.106, 8.861, 14.005], [6.831, 1.883, 10.921], [0.986, 2.712, 8.515], [5.941, 8.342, 9.014], [6.418, 5.698, 6.414], [5.719, 9.681, 8.086], [0.954, 0.732, 11.898], [0.424, 8.741, 11.847], [4.353, 1.982, 8.093], [0.433, 1.247, 6.031], [5.031, 0.62, 5.983], [8.786, 10.09, 6.421], [10.234, 10.21, 11.8], [3.518, 0.308, 11.047], [3.171, 8.694, 12.4], [1.553, 7.498, 8.925], [9.752, 8.802, 6.158], [9.444, 0.815, 5.569], [1.853, 4.984, 5.592], [2.734, 4.153, 11.446], [0.12, 5.172, 10.15], [4.342, 9.468, 11.535], [9.263, 10.236, 13.079], [2.589, 2.62, 12.009], [5.368, 3.133, 16.684], [5.406, 2.457, 10.39], [0.121, 3.906, 9.162], [8.699, 10.322, 8.036], [7.504, 8.454, 9.475], [8.024, 2.858, 10.424], [4.811, 8.41, 14.932], [0.268, 6.603, 9.404], [1.683, 1.735, 9.633], [2.088, 3.343, 7.526], [1.288, 4.888, 11.235], [8.16, 9.984, 9.507], [4.524, 3.157, 9.223], [6.483, 5.037, 10.72], [5.844, 4.379, 15.725], [5.295, 6.881, 6.557], [6.832, 9.442, 18.319], [8.344, 0.782, 24.134], [8.016, 9.532, 22.321], [5.37, 6.177, 20.048], [2.598, 0.932, 18.632], [1.43, 7.714, 20.478], [10.785, 0.786, 24.084], [5.488, 9.538, 22.125], [1.779, 9.498, 18.702], [9.848, 3.054, 16.461], [1.654, 4.281, 22.61], [3.094, 4.28, 24.136], [5.535, 7.786, 24.083], [9.49, 6.032, 23.71], [9.255, 4.382, 20.233], [8.344, 4.281, 24.138], [2.767, 2.531, 22.322], [10.453, 2.554, 20.032], [8.116, 7.835, 18.89], [1.151, 2.385, 18.342], [7.901, 4.494, 18.696], [6.604, 0.813, 20.426], [3.094, 0.78, 24.136], [8.965, 3.135, 14.614], [5.787, 1.698, 16.057], [1.486, 0.82, 20.483], [8.017, 2.533, 22.323], [4.239, 6.031, 23.711], [4.24, 9.53, 23.71], [6.904, 4.283, 22.611], [4.18, 7.822, 20.376], [10.54, 6.038, 20.071], [10.693, 9.506, 20.008], [2.766, 9.532, 22.322], [3.825, 5.612, 18.972], [6.733, 7.846, 20.46], [3.746, 4.914, 12.404], [1.336, 4.24, 20.366], [3.487, 2.816, 19.541], [6.42, 4.288, 20.417], [8.4, 4.416, 16.753], [4.431, 8.709, 18.14], [5.364, 2.422, 19.98], [1.653, 0.782, 22.61], [9.49, 2.532, 23.712], [10.785, 4.287, 24.08], [10.739, 2.539, 22.126], [9.493, 9.236, 18.317], [8.345, 7.781, 24.135], [1.654, 7.782, 22.608], [9.49, 9.531, 23.71], [3.094, 7.78, 24.134], [10.738, 9.541, 22.124], [10.738, 6.04, 22.125], [5.42, 9.437, 19.851], [9.277, 6.234, 18.347], [9.519, 0.726, 20.044], [2.806, 7.649, 18.757], [2.766, 6.03, 22.321], [2.397, 4.183, 18.327], [6.904, 7.782, 22.61], [4.554, 0.642, 19.068], [6.903, 0.781, 22.609], [6.204, 3.129, 18.178], [8.017, 6.031, 22.324], [10.785, 7.787, 24.081], [2.602, 7.149, 16.752], [4.239, 2.531, 23.712], [5.489, 2.537, 22.127], [5.534, 4.286, 24.083], [5.535, 0.783, 24.082], [5.488, 6.04, 22.126], [0.952, 4.289, 16.644], [1.346, 6.046, 18.557], [5.364, 3.538, 12.934], [0.254, 8.442, 15.436], [8.289, 0.597, 18.254], [10.922, 6.494, 16.511], [2.465, 8.707, 14.964], [9.054, 2.714, 18.419], [4.985, 8.599, 10.324], [9.765, 7.858, 13.727], [6.822, 9.955, 14.964], [0.804, 10.506, 16.233], [6.64, 6.377, 12.208], [4.972, 10.097, 16.53], [3.821, 6.557, 13.795], [7.192, 7.653, 13.73], [9.489, 6.124, 14.856], [9.391, 7.804, 20.417], [4.43, 6.014, 16.341], [2.965, 0.468, 16.742], [6.716, 6.206, 18.525], [9.283, 1.086, 16.294], [8.031, 1.149, 14.297], [7.79, 4.938, 14.747]]}, "run_times": ["melt and quench of 2 cells with the learned potential PET-MAD, 64 runs (168 atoms): 2,908 to 5,626 s each on 4 vCPUs (AMD EPYC, Intel Xeon).", "r²SCAN relaxation, 120 runs (168 atoms): 112 to 866 s each on 16 vCPUs (AMD EPYC, Intel Xeon).", "HSE06 single point, 4 runs (168 atoms): 666 to 1,757 s each on 16 vCPUs (AMD EPYC, Intel Xeon)."]}